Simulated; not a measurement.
{"formula": "NiOBr", "space_group": "P4/nmm", "property": "electric field gradients and quadrupole couplings", "method": {"name": "r²SCAN+U+rVV10 (U = 2.4 eV on Ni)", "program": "our DFT code", "known_error": "In our tests on 74 crystals, none a known magnet or with a U, 83 quadrupole couplings lay typically 10% from the measured ones, but small ones can be far off, and in four salts with nearly degenerate d orbitals Fe's Mössbauer splittings were mostly 1.6 to 3 times too large."}, "notes": ["The gradients are for atoms at rest. Vzz is the tensor's principal value of largest size. A coupling is the size of eQVzz/h, for the isotope's tabulated quadrupole moment Q (Stone, IAEA, INDC(NDS)-0833, 2021).", "The gradient at Ni is less sure than the known error says. In our repeats of gradients over 0.3 × 10²¹ V/m² that passed our other checks, our DFT code's and VASP's sizes differed by over a quarter at 17 of 48 sites of Ni and 12 of 44 of Ir, against 4% of all others.", "The gradients are those of the magnetic state, whose order, uneven filling of the orbitals or slight distortion can give a site a gradient or an asymmetry that the structure's symmetry forbids. Where it makes a site's atoms differ, the largest is given. An NQR line leaves out the hyperfine field of that order, which would split it.", "The remaining notes are on the crystal's structure and ground state.", "r²SCAN+U+rVV10 can choose the wrong magnetic order, or give one to a crystal that really has none."], "caution": "Some of these results are doubtful; see the notes after them.", "structure": {"origin_choice": 2, "cell": {"a": 2.883, "c": 10.805}, "sites": [["Ni", "2c", 0.25, 0.25, 0.1012], ["O", "2c", 0.25, 0.25, 0.9102], ["Br", "2c", 0.25, 0.25, 0.3457]], "relaxed_in": "r²SCAN+U+rVV10 (U = 2.4 eV on Ni)", "starting_structure": "a calculated one from the Alexandria database"}, "values": {"sites": {"Ni": {"Vzz_1e21_V_per_m2": 1.82, "asymmetry": 0.0, "isotope": "61Ni", "quadrupole_coupling_size_MHz": 7.13, "highest_NQR_line_MHz": 3.56}, "O": {"Vzz_1e21_V_per_m2": -5.38, "asymmetry": 0.01, "isotope": "17O", "quadrupole_coupling_size_MHz": 3.33, "highest_NQR_line_MHz": 1.0}, "Br": {"Vzz_1e21_V_per_m2": -31.9, "asymmetry": 0.03, "Vzz_axis": "along c (towards a neighbouring Ni)", "isotope": "79Br", "quadrupole_coupling_size_MHz": 238, "highest_NQR_line_MHz": 119}}}, "ground_state": {"method": "r²SCAN+U+rVV10", "program": "our DFT code", "energy_above_hull_meV_per_atom": 165, "magnetic_order": "antiferromagnetic", "kind_of_order_is_decided_in_this_method": false}, "notes_on_the_results": {"notes": ["At Br, a coarser mesh of k-points changes the gradient by 8%.", "By Löwdin's projections, Br's p orbital along the axis of Vzz holds 1.89 electrons, and the two across it 1.59 each on average. These counts move charge from anions to cations, so they compare only between sites with like neighbours, and to about 0.03 electron. In our tests such counts followed large changes of a gradient, but not always those of about 10%.", "At Ni and O, a coarser mesh of k-points may change the gradient by up to a quarter, or by 0.04 × 10²¹ V/m² where it is small.", "The remaining notes are on the crystal's structure and ground state.", "The crystal's relaxation began in space group P2_1/m with 6 atoms in the primitive cell, and ended within 0.03 Å of the higher symmetry of space group P4/nmm.", "The magnetic order is undecided, since the lowest states are too close to rank with confidence.", "The electrons with a U may settle in several states, and this is the lowest that a search found in this cell.", "The crystal comes out as a metal with its U, which suits insulators: a U favours moments, and an order of charges or orbitals that would open a gap can be missed."]}, "run_times": {"this_property": ["Our DFT code, r²SCAN+U+rVV10 single point with electric field gradients, 2 runs (12 atoms, spin-polarised): 17 s (504 k-points) and 34 s (968 k-points) on 16 vCPUs (AMD EPYC).", "Our DFT code, r²SCAN+U+rVV10 single point (12 atoms, 576 k-points, spin-polarised): 27 s on 16 vCPUs (AMD EPYC).", "Together these used 21 vCPU-minutes."]}}